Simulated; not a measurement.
{"what": "The passage of one In atom through monolayer 1H-TaS₂ with one Ta vacancy.", "series": ["Metals through monolayer 1H-TaS₂ with one Ta vacancy (the metal changes)", "In through openings in monolayer 1H-TaS₂ (the opening changes)", "In through sheets with one metal vacancy (the sheet changes)"], "method": "Plane-wave PAW DFT in our DFT code, with a smooth cutoff about 360 eV, Gaussian smearing of 0.1 eV, a dipole correction and a search for lower electronic states at each minimum and top. Structures, and every value that names no other method, are from rev-vdW-DF2 on a shifted 2×2 k-mesh, at its own lattice constant. The values of r²SCAN+rVV10, RPBE are single points at those structures, and not their own minima or saddles. RPBE has no dispersion. In our tests r²SCAN+rVV10 made cells of this sheet magnetic with no guest, which is probably false and makes that method's values noisy. Each value under energies includes the change that rev-vdW-DF2 gave on a shifted 4×4 k-mesh. The periodic cell is neutral, with one guest, and the sheet free-standing, with no substrate, metal film or field. Energies are static, with no zero-point or thermal terms, and with collinear spin and no spin–orbit coupling.", "search": "The learned potential PET-MAD-S 1.6 proposed the structures: it dropped the atom on up to ten spots of each face (or of one, where they're alike) and put it at 16 random places in the sheet, all within 2.5 Å of the defect's middle, and relaxed 5 ways through, of which 2 had their minima relaxed in DFT. The minima and tops given here were then relaxed in rev-vdW-DF2, with every atom free and the cell fixed, the tops by a climbing elastic band. The atom was also dropped into the widest channel in rev-vdW-DF2 itself. The path is the lowest over all those hops, which may be joined through copies by symmetry. Hops that looked far lower than the highest weren't climbed. No path was tried on which the atom stays behind in place of one of the sheet's, so a lower route may exist.", "lab_check": "The barriers are unchecked, as we found no measured one for a metal's passage through a known opening. Against related measurements, mostly on supported sheets or bulk crystals, r²SCAN+rVV10 missed two of our marks. Taking a top under the free atom's energy plus 0.3 eV as passable, it gave 4 of 5 reported outcomes (3 of them inferred with DFT's help), but not the only one that was blocked, Au at bilayer silica. For K on graphene it gave a binding 46% (0.46 eV) stronger, and a height just over 7% lower, than those on graphite, against marks of 25% and 7%. It met our marks on 6 bond lengths in graphene's holes (1.2% off on average; 4 are EXAFS fits of N-doped carbon powders) and on adatoms' sites and magnetism (5 of 6 right, but not Co's site).", "known_errors": "The search can miss a lower path or minimum. A second one, with other random starts and twice the effort, moved 5 of 58 random cases' barriers by over 0.1 eV: one down by 0.4 eV (53%), and four up by 8 to 14%. Another learned potential led DFT to a barrier over 0.1 eV lower in 2 of 27 (by 4 to 5%), and to such a deeper minimum in 1 of 28 (by 7% of its binding). Cells about twice as large moved 10 barriers by 0.05 eV on average (1.5% of their mean, but 45% of the smallest), and their binding energies by up to 7%, though the cases that depend most on the k-mesh weren't among them. In 4 cases VASP, on the same structures, differed by up to 0.02 eV in the barrier (at most 8%) and up to 0.13 eV in the binding energy (29% of that one).", "definitions": "A minimum counts if the guest has pulled none of the sheet's atoms from its place and lies within 3.3 Å of the defect's axis, or else only where no other was found. A landing is the lowest such one that an atom dropped from that side relaxed into, which can lie within the sheet, or at which the proposed paths stopped at over 2.1 Å from the middle on that side, if the way from there has the same top. A barrier is the path's top over that landing, so it leaves out the energy to get away again afterwards. The binding energy is the free atom's and the empty sheet's, less that of the deepest minimum that counts, which needn't lie on the path. A height is over the sheet's middle plane, as that lies about the atom. The solid metal is tetragonal In.", "empty_sheet": {"cell": "S32Ta15", "unstrained_lattice_constant_A": 3.325, "faces_are_alike": true, "widest_straight_channel_radius_to_the_nuclei_A": 1.86, "cell_moment_muB": {"rev-vdW-DF2": 0.0, "r²SCAN+rVV10": 0.96, "RPBE": 0.0}, "work_function_of_the_upper_face_eV": 5.86, "about": "This is the lowest form that was found from starts near the plain cut. One whose atoms have hopped to other sites could be lower.", "largest_move_as_the_opening_relaxed_A": 0.86}, "free_atom_moment_muB": {"rev-vdW-DF2": 1.0, "r²SCAN+rVV10": 1.0, "RPBE": 1.0}, "outcome": "A trap lies on the path, out of which the atom has to climb about 1.7 eV in rev-vdW-DF2, more than the barrier from above. The highest hop stays outside the sheet, on one face, so the crossing itself is easier than the barrier.", "energies": {"barrier_from_above_eV": {"rev-vdW-DF2": 0.14, "r²SCAN+rVV10": 0.13, "RPBE": 0.11}, "binding_energy_eV": {"rev-vdW-DF2": 4.45, "r²SCAN+rVV10": 5.15, "RPBE": 3.8}, "top_over_the_free_atom_eV": {"rev-vdW-DF2": -2.71, "r²SCAN+rVV10": -2.84, "RPBE": -2.12}, "top_over_the_deepest_minimum_eV": {"rev-vdW-DF2": 1.74, "r²SCAN+rVV10": 2.31, "RPBE": 1.68}, "deepest_minimum_over_the_solid_metal_eV": {"rev-vdW-DF2": -2.02}, "top_over_the_solid_metal_eV": {"rev-vdW-DF2": -0.28}, "deepest_minimum_over_an_adatom_on_the_perfect_sheet_eV": {"rev-vdW-DF2": -1.26, "r²SCAN+rVV10": -2.11, "RPBE": -1.23}, "top_over_an_adatom_on_the_perfect_sheet_eV": {"rev-vdW-DF2": 0.48, "r²SCAN+rVV10": 0.2, "RPBE": 0.46}}, "agreement": {"barrier_from_above": "The 3 functionals span 0.03 eV (21% of rev-vdW-DF2's value), and agree on the sign.", "binding_energy": "The 3 functionals span 1.35 eV (30% of rev-vdW-DF2's value), and agree on the sign.", "top_over_the_free_atom": "The 3 functionals span 0.72 eV (27% of rev-vdW-DF2's value), and agree on the sign."}, "landing_from_above": {"height_A": 3.2, "nearest_neighbours_A": {"S": [2.61]}, "guest_hirshfeld_moment_muB": 0.0, "guest_bader_charge_e": 0.7, "largest_move_of_a_sheet_atom_A": 0.41, "cell_moment_muB": {"rev-vdW-DF2": 0.0, "r²SCAN+rVV10": 0.9, "RPBE": 0.0}, "work_function_of_the_upper_face_eV": 5.36}, "deepest_minimum": {"height_A": 0.01, "nearest_neighbours_A": {"S": [2.64, 2.64, 2.64, 2.64, 2.64, 2.65], "Ta": [3.36, 3.36, 3.36, 3.36, 3.36, 3.36]}, "guest_hirshfeld_moment_muB": 0.0, "guest_bader_charge_e": 1.1, "sheet_bonds_opened": ["S–S from 2.12 to 3.27 Å", "S–S from 2.13 to 3.28 Å"], "largest_move_of_a_sheet_atom_A": 0.98, "cell_moment_muB": {"rev-vdW-DF2": 0.0, "r²SCAN+rVV10": 2.02, "RPBE": 0.53}, "work_function_of_the_upper_face_eV": 6.09}, "top_of_the_path": {"height_A": -3.36, "nearest_neighbours_A": {"S": [2.68, 2.75, 2.9]}, "guest_hirshfeld_moment_muB": 0.04, "guest_bader_charge_e": 0.73, "largest_move_of_a_sheet_atom_A": 0.67, "cell_moment_muB": {"rev-vdW-DF2": 0.28, "r²SCAN+rVV10": 2.07, "RPBE": 0.33}, "work_function_of_the_upper_face_eV": 5.84, "energy_of_bending_the_sheet_alone_eV": 0.41}, "path": {"about": "From above to below, in rev-vdW-DF2, without the finer mesh. Energies count from the landing from above, and the images' include the smearing's entropy.", "steps": [{"minimum_eV": 0.0, "height_A": 3.2, "nearest_neighbours_A": {"S": [2.61]}}, {"hop": "climbed", "top_eV": 0.13, "images_height_A": [3.2, 3.16, 3.27, 3.39, 3.58, 3.69], "images_eV": [0.0, 0.12, -0.32, -0.31, -0.29, -0.34], "images_cell_moment_muB": [0, 0, 0, 0, 0, 0]}, {"minimum_eV": -0.35, "height_A": 3.69, "nearest_neighbours_A": {"S": [2.86, 2.86, 2.91]}}, {"hop": "climbed", "top_eV": -0.29, "images_height_A": [3.69, 3.64, 3.44, 3.29, 2.86, 2.2, 1.33, 0.55, 0.01], "images_eV": [-0.34, -0.28, -0.32, -0.34, -0.41, -0.65, -1.34, -1.54, -1.61], "images_cell_moment_muB": [0, 0, 0, 0, 0, 0, 0, 0, 0]}, {"minimum_eV": -1.61, "height_A": 0.01, "nearest_neighbours_A": {"S": [2.64, 2.64, 2.64, 2.64, 2.64, 2.65], "Ta": [3.36, 3.36, 3.36, 3.36, 3.36, 3.36]}}, {"hop": "climbed", "top_eV": 0.03, "images_height_A": [0.01, -0.87, -2.23, -3.51, -3.66, -3.8, -3.76, -3.83, -3.7], "images_eV": [-1.61, -1.48, -0.89, -0.24, -0.12, -0.07, 0.04, -0.26, -0.36], "images_cell_moment_muB": [0, 0, 0, 0, 0, 0, 0, 0, 0]}, {"minimum_eV": -0.36, "height_A": -3.7, "nearest_neighbours_A": {"S": [2.81, 2.81, 2.91]}}, {"hop": "climbed", "top_eV": 0.13, "images_height_A": [-3.7, -3.65, -3.36, -3.41, -3.21, -3.2], "images_eV": [-0.36, -0.29, 0.12, 0.0, 0.02, 0.0], "images_cell_moment_muB": [0, 0, 0, 0, 0, 0]}, {"minimum_eV": 0.0, "height_A": -3.2, "nearest_neighbours_A": {"S": [2.61]}}], "crosses_this_far_from_the_axis_A": 0.0}, "structures": {"about": "Cartesian positions in Å, from rev-vdW-DF2, of the guest and of 24 of the sheet's atoms about its way.", "cell": [[13.302, 0.0, 0.0], [-6.651, 11.52, 0.0], [0.0, 0.0, 17.0]], "empty": ["S 1.64 -0.95 1.35", "S 1.39 -0.86 -0.76", "Ta -1.85 3.03 -0.14", "S -0.05 1.65 0.78", "S 0.00 1.89 -1.33", "S -1.63 4.79 1.53", "S -1.68 4.91 -1.66", "Ta 1.71 -3.12 0.14", "Ta 3.54 0.04 0.10", "Ta 1.81 3.04 -0.10", "S 3.31 1.97 1.58", "S 3.36 1.88 -1.58", "S 1.63 4.79 1.55", "S 1.67 4.87 -1.66", "S -4.95 -0.94 1.52", "S -5.04 -0.95 -1.57", "Ta -3.27 -0.07 -0.10", "S -1.78 -1.04 1.64", "S -1.80 -1.02 -1.65", "S -3.28 1.90 1.48", "S -3.36 1.91 -1.67", "Ta -1.69 -2.81 0.10", "S -0.03 -3.86 1.66", "S 0.01 -3.79 -1.48"], "landing_from_above": ["In -0.09 -0.02 3.23", "S 1.56 -0.91 1.02", "S 1.55 -0.90 -1.13", "Ta -1.85 3.05 -0.05", "S -0.01 1.80 0.99", "S 0.00 1.81 -1.16", "S -1.65 4.84 1.58", "S -1.66 4.86 -1.63", "Ta 1.72 -3.12 -0.03", "Ta 3.57 0.06 -0.06", "Ta 1.84 3.06 -0.08", "S 3.33 1.93 1.53", "S 3.37 1.94 -1.64", "S 1.64 4.80 1.57", "S 1.66 4.87 -1.65", "S -5.07 -0.96 1.58", "S -4.96 -0.94 -1.51", "Ta -3.31 -0.07 0.09", "S -2.02 -1.17 1.90", "S -1.68 -0.97 -1.40", "S -3.29 1.92 1.59", "S -3.33 1.86 -1.55", "Ta -1.72 -2.83 0.09", "S 0.02 -3.82 1.60", "S -0.05 -3.80 -1.54"], "deepest_minimum": ["In 0.00 0.00 0.01", "S 1.80 -1.04 1.64", "S 1.79 -1.03 -1.63", "Ta -1.63 2.94 0.00", "S 0.00 2.08 1.64", "S 0.00 2.07 -1.64", "S -1.68 4.83 1.58", "S -1.68 4.83 -1.58", "Ta 1.73 -2.88 0.00", "Ta 3.36 -0.06 0.00", "Ta 1.63 2.94 0.00", "S 3.31 1.91 1.53", "S 3.31 1.91 -1.53", "S 1.68 4.83 1.58", "S 1.68 4.83 -1.58", "S -5.02 -0.96 1.58", "S -5.02 -0.96 -1.58", "Ta -3.36 -0.05 0.00", "S -1.80 -1.04 1.64", "S -1.79 -1.03 -1.63", "S -3.31 1.91 1.53", "S -3.31 1.91 -1.53", "Ta -1.73 -2.88 0.00", "S 0.00 -3.82 1.53", "S 0.00 -3.82 -1.53"], "top_of_the_path": ["In -1.21 0.97 -3.37", "S 1.53 -0.89 1.12", "S 1.48 -0.89 -1.01", "Ta -1.79 3.02 0.08", "S 0.02 1.94 1.38", "S -0.03 1.79 -1.03", "S -1.66 4.87 1.63", "S -1.65 4.82 -1.55", "Ta 1.70 -3.11 0.02", "Ta 3.54 0.05 0.05", "Ta 1.80 3.02 0.14", "S 3.39 1.92 1.65", "S 3.30 1.93 -1.51", "S 1.67 4.90 1.66", "S 1.64 4.77 -1.55", "S -4.96 -0.95 1.49", "S -5.07 -0.96 -1.60", "Ta -3.29 -0.10 -0.11", "S -1.68 -0.98 1.43", "S -1.98 -1.14 -1.92", "S -3.33 1.85 1.53", "S -3.29 1.92 -1.59", "Ta -1.71 -2.81 -0.10", "S -0.05 -3.81 1.53", "S 0.01 -3.83 -1.60"]}, "run_times": ["relaxation with rev-vdW-DF2 in our DFT code (3 atoms): 9 s on 8 vCPUs (AMD EPYC).", "starting structures, relaxed by the learned potential PET-MAD-S 1.6 (47 atoms): 48 s on 4 vCPUs (AMD EPYC).", "rev-vdW-DF2 relaxations in our DFT code, with searches for lower electronic states, 37 runs (47 to 48 atoms): 83 to 464 s each on 16 vCPUs (AMD EPYC).", "a search for resting places and paths, by the learned potential PET-MAD-S 1.6 (48 atoms): 952 s on 8 vCPUs (AMD EPYC).", "rev-vdW-DF2 climbing elastic band in our DFT code, with a search for lower electronic states at its top, 8 runs (48 atoms): 466 to 693 s each on 16 vCPUs (AMD EPYC).", "single points in our DFT code, with searches for lower electronic states, by rev-vdW-DF2, r²SCAN+rVV10, RPBE, 5 runs (1 to 48 atoms): 198 to 1,386 s each on 16 vCPUs (AMD EPYC).", "single points in our DFT code, with searches for lower electronic states, by rev-vdW-DF2 (47 atoms): 163 s on 16 vCPUs (AMD EPYC).", "rev-vdW-DF2 relaxation of the solid metal in our DFT code (1 atoms): 24 s on 8 vCPUs (AMD EPYC)."]}